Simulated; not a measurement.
{"property": "formation energy and charge levels of a defect in a 2D semiconductor or insulator", "host": "monolayer ZrSe₂ (1T)", "formula": "ZrSe2", "defect": "Sc on a site of Zr", "symbol": "Sc_Zr", "series": ["Atoms on a site of Zr, in monolayer ZrSe₂, with what is put in changing", "Monolayers with Sc on the site of a cation, with the host changing"], "method": "Plane-wave PAW DFT in our DFT code, on a free-standing monolayer that repeats only in its plane, with no symmetry and no vibrations. r²SCAN+rVV10 made 67 rough relaxations in a cell of 36 sites at one k-point, from different sites, remade bonds, random moves and net spins, and from the lowest neutral shapes among 120 relaxations in a learned potential. The search had no starts from the learned potential PET-MAD. In 3,051 other cases its starts gave a neutral form over 0.1 eV (4% of a typical gap) below the other first starts' in 1.0%, and such a form of another defect in 2.4%. That test covered only neutral states. r²SCAN+rVV10 relaxed the lowest few at each charge in the main cell of 108 sites at Γ, and HSE06, which has no dispersion here, relaxed the lowest few of those, and each charge's shape at the next. r²SCAN+rVV10 also tried HSE06's lowest. rev-vdW-DF2 relaxed only r²SCAN+rVV10's lowest, or failing that HSE06's. Each of these three functionals has its own lattice, which is held. Forces were brought under 0.025 eV/Å. The charges from −2 to +2 were tried. The screened hybrid is a single point on HSE06's structure. It is r²SCAN with a share of exact exchange that follows the sheet's calculated screening, from 7% at short range to 100% at long range. Spin–orbit coupling is only in the values that name it, which are single points with any moment along the normal. Each listed charge's lowest state in the main cell was tested by our DFT code's search for lower electronic states. A charged cell is corrected to a lone defect by our own form of the dielectric-slab correction (after Komsa and others, Phys. Rev. X 4, 031044), with r²SCAN+rVV10's static polarisabilities and the far atoms' potentials.", "lab_check_and_known_error": "This kind missed its lab check for levels, sites and ionisation energies, and passed it for the type of doping. The levels were measured by tunnelling in Mo and W dichalcogenides on substrates, while these sheets are free, and are themselves uncertain by 0.1 to 0.35 eV. With spin–orbit shifts added, HSE06's one-electron levels missed 21 measured depths by 0.30 eV on average (14% of the gap, against a mark of 10%), mostly by being shallower, and ordered 87% of clearly different pairs rightly. Its charge transition levels missed 12 by 0.29 eV (15%), the screened hybrid's by 0.27 (14%), and both ordered only 55% rightly. HSE06 had the measured type of doping in 24 of 26 cases, and the site, shape or spin in 10 of 14, some of them measured on thicker crystals, and two hosts' ionisation energies missed by 3% on average. Before doubtful measurements were set aside those were 25 of 29, 10 of 15 and, for three hosts, 6%. No formation energy was checked against a measurement. In r²SCAN+rVV10, and mostly in Mo and W dichalcogenides, a cell about twice as large moved formation energies and levels by 0.02 eV on average (under 1% of the mean energy or gap), though a shallow carrier's can move by 0.2. In that functional VASP repeated 49 formation energies to 0.02 eV on average (0.7% of their mean size), and 99 levels to under 0.01 eV (0.3% of the gap). In 59 cases from across this kind, a search with three times the starts found an HSE06 state that was over 0.1 eV lower (4% of a typical gap) at 10 of 195 charges, by up to 0.85 eV, though at none in a Mo or W dichalcogenide.", "definitions": "A defect counts as named while its guests stay near their sites and no other atom leaves its own by most of a bond. Other defects of the same atoms, such as swaps, weren't searched in full. Charge transition levels are thermodynamic, between the lowest shapes and spins found at each charge, and include the weakly screened energy of charging a sheet in vacuum. Of the band gaps, only the screened hybrid's and G₀W₀'s have that energy too, so a level just beyond another method's edge (a negative depth) can be inside a free sheet's gap. The screened hybrid's depths can be a few tenths of an eV too large, as its gap is mostly wider than G₀W₀'s and lacks spin–orbit coupling. A substrate or a dielectric would narrow the gap, and make donors and acceptors shallower. A carrier spreads over the cell if its mean weight on the outer half of the atoms is over 60% of that on all. A charge that is only such a carrier isn't counted, and a method that doesn't hold a charge has no value for its levels. A defect that is positive at mid-gap acts as a donor, and one that is negative as an acceptor, while a neutral one may still be a deep trap. There two charges are given where a level lies within 0.1 eV, and a neutral defect's spread carrier counts as given up. The screening length is 2π times the in-plane polarisability. One-electron levels are Kohn–Sham eigenvalues above that method's valence band, aligned by the far atoms with no charge correction. They're among the ten bands on either side of the last filled one, less those that spread over the cell. Without spin or spin–orbit coupling each holds two electrons. HSE06's solid reservoirs have r²SCAN+rVV10's cells, which are scaled to its own minimum unless they hold layers, chains or molecules. In a limit that is rich in one of the host's elements, the monolayer sets the other's, and no further compound is considered. A method in which the monolayer is unstable against its elements has no such limits. Heights count from the bent sheet, and nearest atoms are in Å from the defect's middle, with z along the normal. Moments are Hirshfeld's. A small v is a vacancy.", "notes": ["At the charge +2, r²SCAN+rVV10 didn't hold a further hole at the defect.", "In r²SCAN+rVV10 the level to the charge +1 lies well inside the valence band, and isn't listed.", "At the charge -2, r²SCAN+rVV10 didn't hold a further electron at the defect."], "host_values": {"lattice_constants_Å": {"HSE06": [3.792], "r²SCAN+rVV10": [3.793], "rev-vdW-DF2": [3.777]}, "bonds_in_HSE06_Å": {"Zr–Se": [2.69]}, "band_gap_eV": {"HSE06": 1.21, "screened hybrid": 1.82, "r²SCAN+rVV10": 0.84, "rev-vdW-DF2": 0.46, "r²SCAN+rVV10 with spin–orbit coupling": 0.69, "G₀W₀ from r²SCAN, on HSE06's structure": 1.74}, "valence_band_from_the_vacuum_eV": {"HSE06": -6.18, "screened hybrid": -6.5, "r²SCAN+rVV10": -5.99, "rev-vdW-DF2": -5.76, "r²SCAN+rVV10 with spin–orbit coupling": -5.83}, "static_screening_length_in_r²SCAN+rVV10_Å": 169.1, "carriers_trapped_by_the_perfect_sheet": {"about": "In the same cells and methods, the sheet with no defect was searched for a pair of holes or of electrons that traps itself, from joined atoms and broken bonds, and in HSE06 for a single carrier, from a few distortions. A positive depth means that they are lower trapped than in the band, and a negative one that the state is metastable. No barrier to trapping was calculated, and none of this was checked against a measurement.", "states": [{"carriers": "two holes", "structure_in_HSE06": "Of the host's atoms, these have drawn together: Se–Se from 3.79 to 2.39 Å. Of the host's atoms, these have drawn apart: Se–Zr from 2.69 to 3.69 Å (×2). The sheet bends by 0.3 Å across the cell.", "transition": "(+2/0)", "above_the_valence_band_eV": {"HSE06": -0.48, "screened hybrid": -0.25, "r²SCAN+rVV10": -0.73}}]}, "formation_energy_eV_per_formula_unit": {"HSE06": -4.71, "r²SCAN+rVV10": -4.49, "rev-vdW-DF2": -3.9}}, "formation_energy_when_neutral_eV": {"caution": "Some of these results are doubtful; see the notes after them.", "from hcp Sc and hcp Zr": {"HSE06": 0.34, "r²SCAN+rVV10": 0.13, "rev-vdW-DF2": -0.11}, "on the two limits": "They are lower bounds, since a guest's own compounds with the host's elements may form first, which can raise them by several eV.", "Zr-rich, with Sc from hcp Sc": {"HSE06": 0.34, "r²SCAN+rVV10": 0.13, "rev-vdW-DF2": -0.11}, "Se-rich, with Sc from hcp Sc": {"HSE06": -4.37, "r²SCAN+rVV10": -4.35, "rev-vdW-DF2": -4.01}, "notes_on_the_results": {"caution": ["A carrier spreads over the cell, so this value depends on the cell's size. In r²SCAN+rVV10 it moves by +0.26 eV from Γ to the zone's boundary."]}}, "charge_with_the_Fermi_level_at_mid_gap": {"HSE06": "-1", "screened hybrid": "-1", "r²SCAN+rVV10": "-1", "rev-vdW-DF2": "-1"}, "charges_stable_within_the_gap": {"HSE06": [0, -1], "screened hybrid": [0, -1]}, "charge_transition_levels": [{"transition": "(0/-1)", "caution": "Some of these results are doubtful; see the notes after them.", "from_the_vacuum_eV": {"HSE06": -6.0, "screened hybrid": -6.0, "r²SCAN+rVV10": -5.83, "rev-vdW-DF2": -5.61, "r²SCAN+rVV10 with spin–orbit coupling": -5.68}, "above_the_valence_band_eV": {"HSE06": 0.18, "screened hybrid": 0.5, "r²SCAN+rVV10": 0.16, "rev-vdW-DF2": 0.15, "r²SCAN+rVV10 with spin–orbit coupling": 0.15}, "below_the_conduction_band_eV": {"HSE06": 1.02, "screened hybrid": 1.32, "r²SCAN+rVV10": 0.69, "rev-vdW-DF2": 0.3, "r²SCAN+rVV10 with spin–orbit coupling": 0.54}, "notes_on_the_results": {"caution": ["A carrier spreads over the cell, so this is a shallow, band-like level whose depth is mostly set by the cell's size, above all in the screened hybrid. In r²SCAN+rVV10 it moves by -0.23 eV from Γ to the zone's boundary."]}}], "agreement_of_the_methods": "HSE06, r²SCAN+rVV10 and rev-vdW-DF2 disagree on the sign of the formation energy from the elements, and span 0.45 eV, or 132% of the largest. HSE06, screened hybrid, r²SCAN+rVV10 and rev-vdW-DF2 agree on its charge at mid-gap. From the vacuum, the 4 functionals' (0/-1) levels span 0.39 eV, or 32% of HSE06's gap.", "states": [{"charge": 0, "method": "HSE06", "net_spin_μB": 1, "structure": "One Sc lies on a site of Zr, with 6 Se at 2.71 Å and 6 Zr at 3.75 Å.", "Bader_charges_e": ["Sc +1.83"], "holes_spread_over_the_cell": 1, "one_electron_levels_in_the_gap_eV": {"HSE06": [], "r²SCAN+rVV10 with spin–orbit coupling": []}, "nearest_atoms": ["Sc 0.00 0.00 0.00", "Se 1.91 1.11 -1.56", "Se -1.92 1.11 -1.56", "Se 1.92 -1.11 1.57", "Se 0.00 -2.21 -1.56", "Se -1.92 -1.11 1.57", "Se 0.00 2.21 1.58", "Zr 1.87 3.25 0.01", "Zr -1.87 3.25 0.02", "Zr 1.87 -3.25 0.00", "Zr 3.75 0.00 0.00", "Zr -1.88 -3.24 0.00", "Zr -3.75 0.00 0.01"]}, {"charge": -1, "method": "HSE06", "net_spin_μB": 0, "structure": "One Sc lies on a site of Zr, with 6 Se at 2.71 Å and 6 Zr at 3.75 Å.", "Bader_charges_e": ["Sc +1.83"], "one_electron_levels_in_the_gap_eV": {"HSE06": [], "r²SCAN+rVV10 with spin–orbit coupling": []}, "charge_correction_eV": 0.42, "nearest_atoms": ["Sc 0.00 0.00 0.00", "Se 0.00 -2.21 -1.56", "Se 0.00 2.21 1.57", "Se 1.92 1.11 -1.56", "Se 1.92 -1.11 1.56", "Se -1.92 -1.10 1.56", "Se -1.92 1.11 -1.56", "Zr -1.87 3.25 0.00", "Zr 1.87 -3.25 0.00", "Zr 1.87 3.25 0.00", "Zr -1.88 -3.24 0.00", "Zr 3.75 0.00 0.00", "Zr -3.75 0.00 0.00"]}], "run_times": ["r²SCAN+rVV10 single point in our DFT code (36 atoms): 15 s on 4 vCPUs (AMD EPYC).", "r²SCAN+rVV10 rough relaxations of the search, up to eight in turn, in our DFT code, 17 runs (36 atoms): 74 to 1,107 s each on 4 vCPUs (AMD EPYC 9755).", "relaxations with a learned potential, and not DFT (36 atoms): 7 s on one shared H100.", "r²SCAN+rVV10 single point in our DFT code, 4 runs (108 atoms): 42 to 284 s each on 16 vCPUs (AMD EPYC, AMD EPYC 9755).", "r²SCAN+rVV10 relaxation in our DFT code, 12 runs (108 atoms): 168 to 1,057 s each on 16 vCPUs (AMD EPYC 9755).", "HSE06 single point in our DFT code (108 atoms): 16 s on one H200.", "HSE06 relaxation in our DFT code, 3 runs (108 atoms): 14 to 30 s each on one H100.", "HSE06 search for a lower electronic state in our DFT code, 2 runs (108 atoms): 50 to 73 s each on one H100.", "r²SCAN+rVV10 search for a lower electronic state in our DFT code, 2 runs (108 atoms): 433 to 525 s each on 16 vCPUs (AMD EPYC 9755, Intel Xeon Platinum 8488C).", "screened hybrid single point in our DFT code (108 atoms): 32 s on one H200.", "screened hybrid single point with a search for a lower electronic state in our DFT code, 2 runs (108 atoms): 55 to 242 s each on one H100.", "rev-vdW-DF2 single point in our DFT code (108 atoms): 57 s on 16 vCPUs (AMD EPYC).", "rev-vdW-DF2 relaxation with a search for a lower electronic state in our DFT code, 2 runs (108 atoms): 108 to 295 s each on 16 vCPUs (AMD EPYC 9755).", "r²SCAN+rVV10 spin–orbit single point in our DFT code (108 atoms): 15 s on one H200.", "r²SCAN+rVV10 spin–orbit single point with a search for a lower electronic state in our DFT code, 2 runs (108 atoms): 23 to 38 s each on one H100."]}